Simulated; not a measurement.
{"formula": "CaAlGa3O7", "space_group": "C2/c", "property": "random alloy", "of": {"alloy": "Ca(Al1-xGax)4O7", "x": 0.75}, "method": {"name": "r²SCAN on a special quasirandom cell of 120 atoms, at 0 K and without the entropy of mixing; the gap is HSE06's without spin–orbit coupling, self-consistent on one k-point, plus what a dense mesh adds in the end members, and with degenerate band edges averaged", "program": "The DFT code, and icet 4.0 for the arrangement", "known_error": "In our tests on crystals other than halides to which it gave 4 to 6 eV, HSE06 missed 14 measured band gaps by 0.4 eV on average, nearly always too narrow, and 28 edges of absorption by as much, either way; in 15 alloys, mostly of tetrahedral semiconductors, its bowing was 0.2 eV off on average."}, "notes": ["The distances are means over each shared site's 4 nearest atoms.", "Al is spread evenly over 2 kinds of site, though real atoms may prefer one.", "The formation energy is relative to fcc Ca, fcc Al, α-Ga and O₂ molecules."], "structure": {"cell": {"a": 13.048, "b": 9.055, "c": 5.574, "beta": 105.14}, "sites": [["Ca", "4e", 0, 0.2038, 0.25], [{"Al": 0.25, "Ga": 0.75}, "8f", 0.1209, 0.4375, 0.745], [{"Al": 0.25, "Ga": 0.75}, "8f", 0.1609, 0.0855, 0.8114], ["O", "4e", 0, 0.465, 0.25], ["O", "8f", 0.1144, 0.063, 0.0881], ["O", "8f", 0.115, 0.2513, 0.6389], ["O", "8f", 0.1929, 0.4398, 0.0803]], "relaxed_in": "r²SCAN", "starting_structure": "one between the relaxed CaAl4O7 and CaGa4O7, both begun in the structure of CaAl4O7, which is a measured one from the Crystallography Open Database"}, "values": {"band_gap_eV": 4.76, "band_gap_with_spin_orbit_eV": 4.76, "gap_type": "direct", "valence_top_at": "Γ", "conduction_bottom_at": "Γ", "bowing_at_this_x_eV": 0.27, "end_members_gaps_in_this_structure_eV": {"CaAl4O7": 5.83, "CaGa4O7": 4.48}, "mixing_energy_meV_per_atom": 2.5, "interaction_parameter_eV_per_shared_site": 0.04, "formation_energy_eV_per_atom": -2.556, "density_g_per_cm3": 4.06, "volume_Å3_per_atom": 13.24, "volume_above_vegards_law_percent": 0.0, "mean_nearest_neighbour_distances_Å": {"Al–O": 1.77, "Ga–O": 1.84}}, "ground_state": {"method": "r²SCAN", "program": "dft", "energy_above_hull_meV_per_atom": 3}, "notes_on_the_results": {"notes": ["The structure is the supercell's average, in CaAl4O7's symmetry, and the atoms lie up to 0.11 Å from its sites. A learned potential took the relaxation's first steps, and DFT finished it."]}, "run_times": {"this_property": ["r²SCAN single point (24 atoms, 36 k-points, spin-polarised): 15 s on 4 vCPUs (AMD EPYC).", "r²SCAN single point (24 atoms, 135 k-points): 9 s on 16 vCPUs (AMD EPYC).", "r²SCAN relaxation (24 atoms, 36 k-points, 6 steps): 7 s on 16 vCPUs (AMD EPYC).", "r²SCAN single point with band energies (24 atoms, 36 k-points, bands at 78 k-points): 8 s on 16 vCPUs (AMD EPYC).", "r²SCAN single point with band energies (24 atoms, 36 k-points, bands at 5 k-points): 8 s on 4 vCPUs (AMD EPYC).", "The learned potential PET-MAD, first guess at the structure, which DFT may not use (24 atoms): 16 s on 4 vCPUs (AMD EPYC).", "r²SCAN single point, 3 runs (24 atoms): from 14 s (40 k-points) to 23 s (32 k-points, spin-polarised) on 4 vCPUs (AMD EPYC), summing to 56 s.", "r²SCAN single point, 2 runs (24 atoms): 7 s (36 k-points, spin-polarised) and 12 s (135 k-points) on 16 vCPUs (AMD EPYC).", "r²SCAN relaxation, 3 runs: from 9 s (24 atoms, 24 k-points, 6 steps) to 62 s (120 atoms, 2×2×2 k-mesh, 4 steps) on 16 vCPUs (AMD EPYC), summing to 81 s.", "r²SCAN single point with band energies, 2 runs: 14 s (24 atoms, 32 k-points, bands at 78 k-points) and 15 s (120 atoms, 1 k-point, bands at 1 k-point) on 16 vCPUs (AMD EPYC).", "r²SCAN single point with band energies, 3 runs (24 atoms): from 7 s (5 k-points, bands at 2 k-points) to 17 s (32 k-points, bands at 5 k-points) on 4 vCPUs (AMD EPYC), summing to 33 s.", "The learned potential PET-MAD, relaxations of the shaken end members, with the choice of their supercell (120 atoms): 77 s on 4 vCPUs (AMD EPYC).", "HSE06 single point with band energies, 4 runs (24 atoms, bands at 2 k-points): from 22 s (5 k-points) to 31 s (24 k-points) on 16 vCPUs (AMD EPYC), summing to 1.8 min.", "icet and the learned potential PET-MAD, search for a special quasirandom structure, and its relaxation to start DFT from (120 atoms): 86 s on 4 vCPUs (AMD EPYC).", "r²SCAN+SOC single point with band energies, 2 runs (24 atoms, 5 k-points, bands at 2 k-points): 17 to 20 s each on 4 vCPUs (AMD EPYC).", "HSE06 single point with unfolded bands (120 atoms, 1 k-point, bands at 1 k-point): 14 min on 16 vCPUs (AMD EPYC).", "Together these used 5.2 vCPU-hours.", "Its runs, timed or not, include those on its pure end members."]}}